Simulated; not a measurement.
{"formula": "Sc6BiAs3P2", "space_group": "C2/m", "property": "orbital make-up of the electronic states", "method": {"name": "r²SCAN, with Löwdin's projections of the states", "program": "our DFT code", "known_error": "In our tests on 61 crystals, our DFT code and VASP agreed within 0.05 eV on a centre and 1 point on a share nine times in ten, but another choice of orbitals often changes a share by 10 to 60% of itself, and typically moves a centre by 0.1 eV, or by 0.3 for an early metal's d and 0.7 for a metal's p."}, "notes": ["Our DFT code projects the states on free atoms' orbitals, made orthogonal by Löwdin's method, and our own script averages over energy, so counts and shares are approximate.", "A shell's centre is the mean energy of the middle 80% of its filled states, over all its element's atoms, and its marks are the means around their 10% and 90% points. Its count includes its share of the bonds, so a formally empty shell has one too.", "Energies are from the Fermi level, and states are counted down to −17 eV. A shell may have gaps between its marks, so its centre is a mean and needn't be a level. Weight in a distant band can pull a mark far out, and the centre too.", "Densities of states are of both spins, and are converged to about 5%, except beside narrow peaks and in dips. Those at the Fermi level are averaged over about 0.1 eV, so beside a steep edge they take in its tail.", "The rest of the states lies in shells that aren't named, such as most elements' outer s, or in no orbital, as between the atoms. Most metals' empty p shells aren't projected on, so their neighbours' counts and shares take in part of that weight.", "The d shell of Sc is wide enough to take in part of the neighbours' states, so its weight in the filled states and at the Fermi level can be too high.", "These states are calculated without spin–orbit coupling, which would split Bi 6p."], "structure": {"cell": {"a": 16.956, "b": 3.885, "c": 7.84, "beta": 102.9}, "sites": [["Sc", "4i", 0.1703, 0, 0.58], ["Sc", "4i", 0.1759, 0, 0.0961], ["Sc", "4i", 0.4955, 0, 0.7281], ["Bi", "2a", 0, 0, 0], ["As", "2c", 0, 0, 0.5], ["As", "4i", 0.3363, 0, 0.1683], ["P", "4i", 0.3315, 0, 0.6633]], "relaxed_in": "r²SCAN", "starting_structure": "a calculated one from the Alexandria database"}, "values": {"filled_shells": {"Sc 3d": {"electrons_per_atom": 1.8, "centre_eV": null, "lower_mark_eV": null, "upper_mark_eV": -1.0}, "Bi 6s": {"electrons_per_atom": 1.6, "centre_eV": -10.96, "lower_mark_eV": -11.8, "upper_mark_eV": -9.5}, "Bi 6p": {"electrons_per_atom": 3.8, "centre_eV": -2.33, "lower_mark_eV": -4.2, "upper_mark_eV": -0.8}, "As 4s": {"electrons_per_atom": 1.6, "centre_eV": -10.75, "lower_mark_eV": -11.4, "upper_mark_eV": -9.7}, "As 4p": {"electrons_per_atom": 4.1, "centre_eV": -2.68, "lower_mark_eV": -4.2, "upper_mark_eV": -1.3}, "P 3p": {"electrons_per_atom": 4.1, "centre_eV": -2.77, "lower_mark_eV": -4.2, "upper_mark_eV": -1.5}}, "states_at_the_fermi_level_per_eV_per_atom": 0.14, "mean_states_per_eV_per_atom_in_ranges_from_the_fermi_level": {"−1.5 to 0 eV": 0.32, "−0.3 to 0 eV": 0.13, "0 to 0.3 eV": 0.14, "0 to 1.5 eV": 0.34}, "shares_at_the_fermi_level_percent": {"Sc 3d": 64, "As 4p": 14, "Bi 6p": 11, "P 3p": 7, "the rest": 4}, "states_at_the_fermi_level_per_eV_per_atom_of_its_element": {"Sc 3d": 0.18, "Bi 6s": 0.001, "Bi 6p": 0.19, "As 4s": 0.001, "As 4p": 0.079, "P 3p": 0.06}}, "ground_state": {"method": "r²SCAN", "program": "our DFT code", "energy_above_hull_meV_per_atom": 47, "magnetic_order": "none"}, "notes_on_the_results": {"notes": ["Part of Sc 3d lies far down, among the s bands, which pull its lower mark down to −7.3 eV, and can pull its centre too, which comes out at −2.47 eV, so neither is given as a value.", "Within 1.5 eV of the Fermi level the density of states, per eV and atom and averaged over about 0.1 eV, is highest (0.68) at the upper end of that range. Within 1.5 eV of the Fermi level it is lowest (0.13) at −0.10 eV."]}, "run_times": {"this_property": ["Our DFT code, r²SCAN single point with density of states (12 atoms, 405 k-points, 2,601-point k-mesh for the density of states): 74 s on 16 vCPUs (AMD EPYC)."]}}